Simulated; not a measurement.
{"formula": "Sc2Mg3AgAu2", "space_group": "P-4m2", "property": "optical response and colour of a metal", "method": {"name": "r²SCAN", "program": "dft", "known_error": "In our tests on 21 metals, its reflectance near 633 nm missed the measured one by 4 percentage points in the median, but by 19 to 28 in copper, TiN and AuAl₂, and in an earlier test by 38 in VN."}, "notes": ["The spectrum is that of independent particles, without local fields or spin–orbit coupling. The free electrons' damping isn't calculated, but taken as 0.1 eV. The transitions between bands are smeared by 0.1 eV, and their lifetimes, which would smooth peaks and dips, are left out.", "A reflectance is a flat surface's at normal incidence, and the colour is that of its mirror reflection in daylight. They and ε are means over polarisations. The film is free-standing and has that mean ε, and the sunlight is AM1.5G. The sphere is far smaller than the wavelength, and a value for a range is a mean over photon energy.", "r²SCAN puts the filled d bands of Au too high, so any transitions from them begin too low, in a true metal by some tenths of an eV.", "The lowest plasmon is taken as the first energy at which ε₁ rises through zero with an ε₂ under 2, or under 5 if that zero is sharp. The strongest peak of energy loss can lie far higher. Over 8 eV ε₁ often grazes zero, so the plasmon can be many eV wide, and another zero could have counted. Its energy hasn't been tested against measurement."], "structure": {"cell": {"a": 4.742, "c": 6.718}, "sites": [["Sc", "2g", 0, 0.5, 0.2603], ["Mg", "1a", 0, 0, 0], ["Mg", "2g", 0, 0.5, 0.7447], ["Ag", "1c", 0.5, 0.5, 0.5], ["Au", "1b", 0.5, 0.5, 0], ["Au", "1d", 0, 0, 0.5]], "relaxed_in": "r²SCAN", "starting_structure": "a calculated one from the Open Quantum Materials Database"}, "values": {"unscreened_plasma_energy_of_free_electrons_eV": 4.32, "least_unscreened_plasma_energy_over_polarisations_eV": 4.13, "polarisation_of_plasmon_and_onset": "none, as they are those of the mean ε", "lowest_plasmon_eV": 11.81, "interband_onset_eV": null, "reflectance_percent": {"450 nm": 39, "550 nm": 46, "633 nm": 51, "650 nm": 53}, "permittivity_at_633_nm": {"ε1": -3.6, "ε2": 10}, "interband_ε2": {"0.5 eV": 47, "0.75 eV": 61, "1 eV": 33, "1.25 eV": 25, "1.5 eV": 15, "2 eV": 10, "3 eV": 10, "5 eV": 9.9}, "plasmonic_quality_−ε1/ε2_at_633_nm": 0.35, "colour_CIELAB": {"L*": 74, "a*": 1, "b*": 7, "C*": 7}, "sunlight_absorbed_by_an_opaque_piece_percent": 41, "daylight_through_a_10_nm_film_percent": 40, "width_of_hyperbolic_range_eV": 0.0, "absorption_of_a_small_sphere_in_water_um2_per_um3": {"400 to 700 nm": 24, "700 to 1350 nm": 6.3}, "mean_interband_ε2_from_800_to_2500_nm": 38}, "ground_state": {"method": "r²SCAN", "program": "dft", "energy_above_hull_meV_per_atom": 56, "magnetic_order": "none"}, "notes_on_the_results": {"notes": ["The free electrons' plasma energy is 4.32 eV (4.4 across c and 4.1 along c). The mean ε₁ first rises through zero at 2.57 eV, but with an ε₂ of 9.0 that is too damped to count as a plasmon. The lowest zero that is sharp, or has little loss, is the plasmon at 11.81 eV.", "Up to 8 eV, the mean ε₂ of the transitions between bands has local peaks of 70 at 0.7 eV and 9.9 at 5.0 eV. It is already over 1 at 0.3 eV, the lowest energy that is looked at, so no onset is given. A clear window, in which it stays under 1 just above the plasmon, is looked for only where the plasmon lies under 5 eV.", "At 633 nm, depending on the polarisation, it reflects 50% across c and 53% along c, a contrast of 3 points.", "The absorption of a small sphere of it in water has no strong, clear peak between 0.5 and 5 eV, but rises to 52 μm² per μm³ by 5 eV. The sphere's plasmon needs ε₁ near −3.5 and a small ε₂.", "From 4.55 eV to 4.93 eV, ε₁ is negative for one polarisation and positive for another, and that is the widest of several such stretches. But to count as hyperbolic it has to be larger in size than ε₂ in both, and no such range is 0.05 eV wide. Within that stretch it comes nearest at 4.87 eV, where ε is −0.61 + 9.1i across c and 0.65 + 9.6i along c."]}, "run_times": {"this_property": ["r²SCAN single point with independent-particle optics (8 atoms, 392 k-points, 196-point k-mesh for the optics, 112 bands, k·p interpolation between the k-points): 66 s on 4 vCPUs (AMD EPYC)."]}}